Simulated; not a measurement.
{"formula": "Sr2MnAsO6", "space_group": "I4/m", "property": "relaxed structure and formation energy", "method": {"name": "r²SCAN+U (U = 1.7 eV on Mn)", "program": "dft", "known_error": "On oxides and halides with a U in our tests, it missed measured formation enthalpies by 0.03 eV per atom and volumes by 1% on average. Its competing phases and elements may have used any of our builds. Put on one zero, their energies agreed within 0.13 meV per atom in nine of ten, but about one magnetic run in fifty ended in another state."}, "notes": ["A learned potential took the relaxation's first steps, and DFT finished it. No distortion of lower symmetry was looked for, except any that an order of spins or orbitals brings, so the crystal may be unstable against one.", "The hull is built from a list of measured and predicted phases of these elements, in the same method. Most of those were relaxed by a learned potential and then loosely by DFT, which in a few left the potential's cell as it was.", "The energies of the metals with a U, and of O₂, F₂ and Cl₂, each have a shift that is fitted to measured formation enthalpies.", "A label such as O1 counts that element's sites, in the structure's order.", "The formation energy is relative to fcc Sr (ferromagnetic in r²SCAN, unlike the real metal; the moments lower that metal by about 8 meV per Sr atom), Mn's fitted energy, black As (not its usual form) and O₂'s fitted energy.", "Our list of phases has no other structure of this formula, so none was compared.", "In our tests on oxides, the gap in r²SCAN with a U missed measured ones by 0.5 eV on average, and was about as often too wide as too narrow.", "r²SCAN+U can choose the wrong magnetic order, or give one to a crystal that really has none."], "caution": "Some of these results are doubtful; see the notes after them.", "values": {"formation_energy_eV_per_atom": -2.442, "energy_above_hull_meV_per_atom": 99, "band_gap_eV": 0.62, "gap_is_direct": false, "least_direct_gap_eV": 1.3, "density_g_per_cm3": 5.8, "volume_Å3_per_atom": 11.48, "magnetic_order": "ferromagnetic", "kind_of_order_is_decided_in_this_method": true, "net_moment_μB_per_formula_unit": 4.0, "dimensions_of_bonding": 3, "is_polar": false, "nearest_neighbours_Å": {"As–O": 1.8, "Mn–O": 1.93, "Sr–O": 2.62}, "neighbours": {"Sr": "12 O (4 at 2.62, 4 at 2.68 and 4 at 2.91 Å) [SrO₁₂ cuboctahedron]", "Mn": "6 O (4 at 1.93 and 2 at 2.23 Å) [MnO₆ octahedron, uneven bonds]", "As": "6 O (2 at 1.80 and 4 at 1.87 Å) [AsO₆ octahedron]", "O1": "1 As at 1.80 Å, 1 Mn at 2.23 Å (As–O–Mn 180°) and 4 Sr at 2.68 Å", "O2": "1 As at 1.87 Å, 1 Mn at 1.93 Å (As–O–Mn 167°) and 4 Sr (2 at 2.62 and 2 at 2.91 Å)"}, "shortest_distances_of_other_pairs_Å": {"Sr–Mn": 3.34, "Sr–Sr": 3.78}, "lowest_mixture_of_other_formulas": [{"formula": "Sr3(AsO4)2", "space_group": "R-3m", "share_of_atoms": 0.65, "formation_energy_eV_per_atom": -2.61, "structure_is_from": "the Materials Project"}, {"formula": "Sr2Mn2O5", "space_group": "Pbam", "share_of_atoms": 0.15, "formation_energy_eV_per_atom": -2.611, "structure_is_from": "the Materials Project"}, {"formula": "Mn3O4", "space_group": "I4_1/amd", "share_of_atoms": 0.117, "formation_energy_eV_per_atom": -2.061}, {"formula": "SrMnO3", "space_group": "C222_1", "share_of_atoms": 0.083, "formation_energy_eV_per_atom": -2.551, "structure_is_from": "the Materials Project"}], "energy_above_that_mixture_meV_per_atom": 99}, "structure": {"cell": {"a": 5.341, "c": 8.052}, "sites": [["Sr", "4d", 0, 0.5, 0.25], ["Mn", "2a", 0, 0, 0], ["As", "2b", 0, 0, 0.5], ["O", "4e", 0, 0, 0.2766], ["O", "8h", 0.2251, 0.2824, 0]], "relaxed_in": "r²SCAN+U (U = 1.7 eV on Mn)", "before_relaxation": {"source": "a calculated one from the Alexandria database", "space_group": "I4/m", "cell": {"a": 5.408, "c": 8.196}, "sites": [["Sr", "4d", 0, 0.5, 0.25], ["Mn", "2a", 0, 0, 0], ["As", "2b", 0, 0, 0.5], ["O", "4e", 0, 0, 0.2762], ["O", "8h", 0.2163, 0.2916, 0]]}}, "notes_on_the_results": {"notes": ["Through its 12 O, Sr shares faces with 6 Sr, 4 Mn and 4 As, and corners with 12 Sr. Through its 6 O, Mn shares faces with 8 Sr, and corners with 6 As. Through its 6 O, As shares faces with 8 Sr, and corners with 6 Mn.", "The gap depends on the magnetic order: on the k-points of the final runs in r²SCAN+U, an order with opposed spins at +11.3 meV per Mn has a gap about 0.5 eV wider than the given order's.", "Occupations of the d shells' natural orbitals, out of 1 for each spin, with U = 1.7 eV on Mn: Mn, majority 1.00 × 2, 0.99, 0.96, 0.46 and minority 0.23, 0.12, 0.11, 0.09 × 2.", "The electrons with a U may settle in several states, and this is the lowest that a search found in this cell.", "The band gap is indirect, from Γ to the zone-boundary point k = (0.5, 0.5, 0.5). Both edges of the gap belong to the majority spin. The least direct gap within one spin lies at a point near k = (0.47, 0.43, 0.5). Here k is in the reciprocal axes of the conventional cell."]}, "run_times": {"relaxation_and_ground_state": ["The learned potential PET-OMat, first guess at the structure, which DFT may not use (10 atoms): 8 s on 4 vCPUs (AMD EPYC).", "r²SCAN+U single point, 9 runs (spin-polarised): from 8 s (10 atoms, 75 k-points) to 17 s (20 atoms, 100 k-points, light settings) on 4 vCPUs (AMD EPYC), summing to 1.7 min.", "r²SCAN+U single point, 6 runs (spin-polarised): from 7 s (20 atoms, 108 k-points, light settings) to 73 s (40 atoms, 128 k-points) on 16 vCPUs (AMD EPYC), summing to 2.8 min.", "r²SCAN+U search for the lowest filling of the orbitals, 2 runs (10 atoms, 3×3×3 k-mesh, spin-polarised, light settings): 6 s each on 4 vCPUs (AMD EPYC).", "r²SCAN+U relaxation (10 atoms, 6×6×6 k-mesh, spin-polarised, 6 steps): 15 s on 16 vCPUs (AMD EPYC).", "r²SCAN+U single point with band energies, 2 runs (10 atoms, 8×8×8 k-mesh, spin-polarised): 11 s (bands at 23 k-points) and 15 s (bands at 149 k-points) on 16 vCPUs (AMD EPYC).", "Together these used 64 vCPU-minutes."]}}